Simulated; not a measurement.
{"formula": "Y7CoCl12", "space_group": "R-3", "property": "band gap", "method": {"name": "HSE06, without phonons or spin–orbit coupling, but for the values that name the coupling", "program": "dft", "known_error": "In our tests on eight compounds of Cr, Fe, Co or Ni without moments, HSE06's gap was always wider than the measured one, by 0.5 to 2.3 eV, about as much as it lay above plain r²SCAN's."}, "notes": ["If this gap lies between the filled and the empty d levels of Co, HSE06 may overstate it, since in pyrite it sets such levels over 1 eV farther apart than GW does (Zhang and Jiang, 2021, Front. Chem. 9, 747972).", "Coordinates of k are in the reciprocal axes of the conventional cell."], "structure": {"cell": {"a": 13.854, "c": 9.792}, "sites": [["Y", "3a", 0, 0, 0], ["Y", "18f", 0.0417, 0.1681, 0.3529], ["Co", "3b", 0, 0, 0.5], ["Cl", "18f", 0.0185, 0.5845, 0.1577], ["Cl", "18f", 0.045, 0.1725, 0.8409]], "relaxed_in": "r²SCAN+rVV10", "starting_structure": "a guess, made by putting other elements into another crystal's structure, and relaxing or resizing it with learned potentials"}, "values": {"band_gap_eV": 0.79, "gap_type": "direct", "valence_top_at": "zone-boundary point k = (0.5, 0, 0.5)", "conduction_bottom_at": "zone-boundary point k = (0.5, 0, 0.5)", "least_direct_gap_eV": 0.79, "band_gap_with_spin_orbit_eV": 0.79}, "ground_state": {"method": "r²SCAN+rVV10", "program": "dft", "energy_above_hull_meV_per_atom": 8, "band_gap_eV": 0.4, "magnetic_order": "none"}, "notes_on_the_results": {"notes": ["The valence bands are as high at a point near k = (0.4, 0, 0.25), to within 0.01 eV.", "Spin–orbit coupling doesn't change the gap in r²SCAN on this structure, and so is taken not to change HSE06's."]}, "run_times": {"this_property": ["HSE06 single point with band energies (20 atoms, 28 k-points, bands at 5 k-points): 90 s on 16 vCPUs (Intel Xeon).", "HSE06 single point (20 atoms, 28 k-points): 34 s on 16 vCPUs (Intel Xeon).", "r²SCAN single point (20 atoms, 3×3×3 k-mesh): 7 s on 4 vCPUs (AMD EPYC).", "r²SCAN single point (20 atoms, 100 k-points): 13 s on 16 vCPUs (Intel Xeon).", "r²SCAN single point with band energies, 3 runs (20 atoms, 54 k-points): from 8 s (bands at 46 k-points) to 20 s (bands at 30 k-points) on 16 vCPUs, summing to 41 s.", "r²SCAN+SOC single point with band energies (20 atoms, 28 k-points, with a search for the band edges over many further k-points): 29 s on 16 vCPUs (Intel Xeon).", "Together these used 56 vCPU-minutes.", "Of these, the runs added for a study of the band edges with spin–orbit coupling (methods run: r²SCAN, r²SCAN+SOC) used 23 vCPU-minutes.", "A calculation may also rest on runs that weren't added for it."]}}